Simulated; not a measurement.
{"formula": "Ba2NiMnClF7", "space_group": "P2_1/m", "property": "relaxed structure and formation energy", "method": {"name": "r²SCAN+U (U = 2.4 eV on Ni and 1.7 eV on Mn)", "program": "dft", "known_error": "On oxides and halides with a U in our tests, it missed measured formation enthalpies by 0.03 eV per atom and volumes by 1% on average. Its competing phases and elements may have used one too. Put on one zero, their energies agreed within 0.13 meV per atom in nine of ten, but about one magnetic run in fifty ended in another state."}, "notes": ["The hull is built from a list of measured and predicted phases of these elements, in the same method. Most of those were relaxed by a learned potential and then loosely by DFT, which in a few left the potential's cell as it was.", "The energies of the metals with a U, and of O₂, F₂ and Cl₂, each have a shift that is fitted to measured formation enthalpies.", "In our tests on fluorides of Cr and Co, the method favoured the metal's higher valence by about 0.2 eV per metal atom, which bears on the energy above the hull.", "A label such as Ba1 counts that element's sites, in the structure's order.", "The formation energy is relative to bcc Ba, Ni's fitted energy, Mn's fitted energy, Cl₂'s fitted energy and F₂'s fitted energy.", "Our list of phases has no other structure of this formula, so none was compared.", "In our tests on five chlorides and bromides, the gap in r²SCAN with a U was up to 1.5 eV too narrow. We have tested no fluoride, whose gap may be several eV too narrow.", "r²SCAN+U can choose the wrong magnetic order, or give one to a crystal that really has none."], "caution": "Some of these results are doubtful; see the notes after them.", "structure": {"cell": {"a": 7.693, "b": 5.84, "c": 8.937, "beta": 106.12}, "sites": [["Ba", "2e", 0.1628, 0.25, 0.4072], ["Ba", "2e", 0.1984, 0.25, 0.9267], ["Ni", "2e", 0.6915, 0.25, 0.833], ["Mn", "2e", 0.6654, 0.25, 0.2676], ["Cl", "2e", 0.6185, 0.25, 0.5457], ["F", "2e", 0.7608, 0.25, 0.0668], ["F", "4f", 0.1387, 0.0033, 0.6526], ["F", "4f", 0.1244, 0.508, 0.1574], ["F", "4f", 0.5149, 0.0025, 0.8371]], "relaxed_in": "r²SCAN+U (U = 2.4 eV on Ni and 1.7 eV on Mn)", "before_relaxation": {"source": "a measured one from the Crystallography Open Database", "space_group": "P2_1/m", "cell": {"a": 7.766, "b": 5.844, "c": 8.932, "beta": 106.64}, "sites": [["Ba", "2e", 0.1715, 0.25, 0.4149], ["Ba", "2e", 0.1866, 0.25, 0.9231], ["Ni", "2e", 0.6864, 0.25, 0.8215], ["Mn", "2e", 0.6669, 0.25, 0.2642], ["Cl", "2e", 0.6182, 0.25, 0.5294], ["F", "2e", 0.7533, 0.25, 0.0568], ["F", "4f", 0.1342, 0.0097, 0.6571], ["F", "4f", 0.1405, 0.507, 0.1638], ["F", "4f", 0.475, 0.0413, 0.823]]}}, "values": {"formation_energy_eV_per_atom": -3.287, "energy_above_hull_meV_per_atom": 0, "band_gap_eV": 3.46, "gap_is_direct": true, "least_direct_gap_eV": 3.46, "density_g_per_cm3": 4.79, "volume_Å3_per_atom": 16.07, "magnetic_order": "ferrimagnetic", "kind_of_order_is_decided_in_this_method": false, "net_moment_μB_per_formula_unit": 3.0, "dimensions_of_bonding": 3, "is_polar": false, "nearest_neighbours_Å": {"Ni–F": 1.99, "Mn–F": 2.06, "Ni–Cl": 2.47, "Ba–F": 2.64}, "neighbours": {"Ba1": "6 F (2 at 2.64, 2 at 2.67 and 2 at 2.68 Å) and 3 Cl (2 at 3.34 and 1 at 3.38 Å)", "Ba2": "12 F at 2.74 to 3.12 Å", "Ni": "5 F (4 at 1.99 and 1 at 2.01 Å) and 1 Cl at 2.47 Å [NiF₅Cl octahedron]", "Mn": "5 F (2 at 2.06, 2 at 2.09 and 1 at 2.12 Å) and 1 Cl at 2.61 Å [MnF₅Cl octahedron, angles 84 to 100°]", "Cl": "1 Ni at 2.47 Å, 1 Mn at 2.61 Å (Ni–Cl–Mn 160°) and 3 Ba (2 at 3.34 and 1 at 3.38 Å)", "F1 and F4": "1 Ni at 1.99 to 2.01 Å, 1 Mn at 2.06 to 2.12 Å (Ni–F–Mn 146 to 153°) and 2 Ba at 2.94 to 3.12 Å", "F2": "1 Mn at 2.09 Å and 3 Ba (1 at 2.67, 1 at 2.68 and 1 at 2.77 Å)", "F3": "1 Ni at 1.99 Å and 3 Ba (1 at 2.64, 1 at 2.74 and 1 at 2.77 Å)"}, "shortest_distances_of_other_pairs_Å": {"Ba–Ni": 3.58, "Ba–Mn": 3.68, "Ni–Mn": 3.94}, "lowest_mixture_of_other_formulas": [{"formula": "Ba2Ni3F10", "space_group": "C2/m", "share_of_atoms": 0.417, "formation_energy_eV_per_atom": -3.089, "structure_is_from": "the Materials Project"}, {"formula": "BaClF", "space_group": "P4/nmm", "share_of_atoms": 0.25, "formation_energy_eV_per_atom": -3.636, "structure_is_from": "the Materials Project"}, {"formula": "MnF2", "space_group": "P4_2/mnm", "share_of_atoms": 0.167, "formation_energy_eV_per_atom": -2.953, "structure_is_from": "the Materials Project"}, {"formula": "BaMnF4", "space_group": "Cmc2_1", "share_of_atoms": 0.167, "formation_energy_eV_per_atom": -3.58, "structure_is_from": "the Materials Project"}], "energy_above_that_mixture_meV_per_atom": -2}, "measured": ["Measured at an unlisted temperature: a = 7.766 Å, b = 5.844 Å, c = 8.932 Å and β = 106.64° (Maguer et al., Journal of Solid State Chemistry, 1995; COD 1000391). The relaxed volume is 0.7% smaller. In the measured cell, the relaxed fractional coordinates put the farthest atom 0.38 Å from its measured place. One Mn atom's nearest Cl in the measured crystal lies at 2.50 Å, and in the relaxed one those two lie 2.61 Å apart. Either the calculation or the measurement may be at fault, since published coordinates are often much less sure than the cell.", "Measured: volume 16.18 Å³/atom (diffraction)."], "notes_on_the_results": {"notes": ["DFT reaches this structure both by itself and after a learned potential has taken the relaxation's first steps. No distortion of lower symmetry was looked for, except any that an order of spins or orbitals brings, so the crystal may be unstable against one.", "Through its 3 Cl and 6 F, Ba1 shares edges with 8 Ba, 2 Ni and 3 Mn, and corners with 2 Ba, 1 Ni and 1 Mn. Through its 12 F, Ba2 shares faces with 2 Ni and 2 Mn, edges with 8 Ba, 2 Ni and 1 Mn, and corners with 2 Ba. Through its 1 Cl and 5 F, Ni shares faces with 2 Ba, edges with 4 Ba, and corners with 1 Ba and 4 Mn. Through its 1 Cl and 5 F, Mn shares faces with 2 Ba, edges with 4 Ba, and corners with 1 Ba and 4 Ni.", "The relaxed crystal is itself among the listed phases, one from the Materials Project, and the Materials Project or the COD lists a sample in its space group.", "The magnetic order is undecided, since the lowest states are too close to rank with confidence.", "Occupations of the d shells' natural orbitals, out of 1 for each spin, with U = 1.7 eV on Mn and 2.4 eV on Ni: Ni, majority 1.00 × 4, 0.99 and minority 1.00 × 3, 0.12 × 2; Mn, majority 1.00 × 3, 0.99 × 2 and minority 0.08, 0.07, 0.03 × 3.", "The band gap is direct, at Γ. Both edges of the gap belong to the majority spin. The valence bands are as high at the zone-boundary point k = (0.5, 0, −0.5), to within 0.01 eV. Here k is in the reciprocal axes of the conventional cell."]}, "run_times": {"relaxation_and_ground_state": ["The learned potential PET-OMat, first guess at the structure, which DFT may not use (24 atoms): 13 s on 4 vCPUs (Intel Xeon).", "r²SCAN+U single point, 10 runs (24 atoms, spin-polarised): from 16 s (18 k-points, light settings) to 39 s (24 k-points) on 4 vCPUs (AMD EPYC), summing to 4.3 min.", "r²SCAN+U single point, 23 runs (spin-polarised): from 10 s (48 atoms, 8 k-points, light settings) to 67 s (48 atoms, 60 k-points) on 16 vCPUs (AMD EPYC), summing to 6.7 min.", "r²SCAN+U relaxation, 4 runs (spin-polarised): from 19 s (24 atoms, 24 k-points, 5 steps) to 28 s (48 atoms, 12 k-points, 5 steps) on 16 vCPUs (AMD EPYC), summing to 93 s.", "r²SCAN+U single point with band energies, 2 runs (24 atoms, 120 k-points, spin-polarised): 40 s (bands at 11 k-points) and 55 s (bands at 71 k-points) on 16 vCPUs (AMD EPYC).", "Together these used 2.9 vCPU-hours."]}}